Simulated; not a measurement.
{"material": "amorphous SiO₂/largely crystalline HfO₂ with an oxide layer of Sc, at 3.6×10¹⁴ cations/cm²", "family": "thinner and thicker dipole layers between amorphous silica and largely crystalline hafnia", "design": {"dopant": "Sc", "codopant": null, "share": 50, "cations": 4}, "added_cations_1e14_per_cm2": {"Sc": 3.63}, "method": "Learned potentials made this structure. NEP89 quenched the two films, and PET-MAD relaxed them, and then, with every mass set to 25 u, melted the middle of the stack at 5000 K, held it at 3200 K for 4.5 ps, cooled it to 1400 K in 9 ps and then to 100 K, and relaxed it. r²SCAN at 500 eV (PAW, Γ point, dipole correction) then relaxed it for up to 12 steps, towards 0.12 eV/Å. Atoms tagged 0 stayed where the potentials put them, and those tagged 2 moved as one body. The undoped stacks' and crystalline oxides' values were calculated beforehand in the DFT code, with the same PAW files. A threshold shift is the vacuum step of a blank, which is the same stack with a layer of HfO₂, less this stack's. The blank's layer has as many cations as this one. What HSE06 adds to the blank is taken from a blank with eight. No cell was tested for whether bonds still join the silica to the hafnia.", "check_against_measurements": "At this dose the method failed its check. With La, Al and Y, mean shifts from the blank were 0.165 V off, where predicting no shift gives 0.166, though the three came out in the measured order. From the stack with no layer, which wasn't the check's zero, they were 0.05 V off. The measured values were interpolated or scaled from other doses, and the other elements and quantities are unchecked at this one. Measured with Sc alone, in other stacks: −0.05 V for a whole film of its oxide, with fixed charge taken out (Adachi et al., ECS Transactions 11(4), 157, 2007).", "limits": "There is no silicon channel, gate metal or fixed charge, and the layer was put at the interface by hand. The potentials have no explicit long-range electrostatics. PET-MAD's energies favour large dipoles more than r²SCAN's do, so it probably exaggerates differences between layers. The slab's free faces can set its gap. The melt's height is fixed by an assumed volume for each oxide, which the added thickness mostly repeats.", "note": "This is one small glass. Its step scatters from glass to glass by 0.6 to 1.2 V, depending on the layer, so only the mean of many is a prediction. A state's shares are as the DFT code divides it among the atoms, and another division would give other shares.", "zero_of_the_shifts": "The blank only adds HfO₂ to HfO₂, which should shift nothing, yet its vacuum step lies 0.21 ± 0.05 V from that of the stack with no layer, for an unknown cause. So the zero of these shifts is unsure by about that much, and those from the blank were mostly more negative than the measured ones. This layer's mean shift is negative from the blank and positive from the stack with no layer, so the calculation doesn't show which way it moves a threshold.", "threshold_shift_of_all_cells_V": {"mean": -0.007, "standard_error": 0.067, "cells": 128, "mean_from_the_stack_with_no_layer": 0.206}, "r2SCAN": {"vacuum_step_hafnia_less_silica_eV": -1.336, "slab_gap_eV": 4.227, "highest_filled_state_shares": {"Si": 0.0, "O": 0.94, "Hf": 0.06, "Sc": 0.0}, "lowest_empty_state_shares": {"Si": 0.01, "O": 0.39, "Hf": 0.54, "Sc": 0.06}, "threshold_shift_V": 0.155, "largest_force_left_eV_per_angstrom": 0.04, "dopants": {"Sc": {"effective_coordination_number": 4.41, "oxygen_bond_angstrom": 2.05, "share_of_its_oxygens_on_Si": 0.33, "share_of_its_oxygens_on_Hf": 0.83}}, "Si_O_Si_bridges": 43, "oxygens_on_one_Si": 10, "O_O_bonds": 0}, "structure_from_the_learned_potentials": {"cell_angstrom": [10.5, 10.5, 28.0], "elements": "Si Si O O O Si O Si Si O O Si O O Si O O O O O O Si O O Si Si Si Si O O O Si O O O O Si O Si O O O O O Si O O O Si O O Si O Si O O Si O O O Si O Si O O O O O Si O Si O O O O Hf O Hf O Hf O O Hf O Hf Hf O O Hf O O O Hf O Hf O Hf O O O Hf O Hf O Hf Hf O Hf O O O O O O O O O O O O Hf O O O O Hf Hf O O Hf O O O Hf Hf Hf O Hf O O Hf O O O Sc O O Sc Sc O Sc O O O", "tags": "0110110001000111101101101011110110011101111111001001001110100000110001002121111122221222211212122111112211122121112121212212121212222122211122111111111111", "positions_angstrom": [[5.265, 9.789, 6.397], [7.553, 5.733, 9.387], [2.098, 6.948, 14.892], [4.364, 3.748, 6.802], [8.494, 5.063, 10.53], [10.496, 3.798, 13.372], [2.082, 4.79, 7.453], [4.171, 7.804, 8.41], [0.012, 1.104, 7.124], [3.662, 9.811, 12.072], [4.382, 6.175, 8.13], [0.307, 8.926, 6.132], [2.952, 1.602, 7.607], [9.714, 10.251, 13.802], [9.875, 7.65, 11.362], [8.432, 1.566, 12.431], [5.754, 6.816, 15.113], [5.263, 8.869, 7.775], [10.488, 3.815, 11.729], [0.371, 8.387, 12.412], [6.665, 4.502, 8.923], [4.317, 8.432, 11.555], [1.782, 2.934, 9.341], [0.81, 10.486, 6.236], [0.613, 9.809, 13.161], [8.231, 9.89, 6.369], [1.761, 0.297, 15.803], [6.894, 7.269, 11.717], [1.479, 4.251, 13.987], [3.118, 1.89, 12.54], [0.596, 0.721, 8.622], [6.899, 2.025, 12.29], [10.268, 2.322, 13.984], [3.448, 6.298, 5.761], [4.139, 8.991, 5.471], [8.437, 7.502, 12.142], [2.741, 0.557, 11.695], [6.839, 2.329, 10.698], [2.056, 1.378, 8.94], [1.173, 0.281, 11.997], [9.45, 8.319, 9.938], [1.695, 9.97, 14.396], [6.683, 6.843, 10.171], [3.743, 7.243, 12.44], [10.093, 4.836, 10.523], [4.263, 4.664, 13.451], [1.498, 8.148, 5.341], [10.365, 4.466, 8.929], [9.05, 1.231, 13.887], [6.758, 9.815, 5.711], [2.825, 8.132, 7.552], [5.963, 3.353, 9.834], [8.307, 6.558, 8.222], [2.994, 7.885, 5.944], [4.029, 8.149, 9.974], [2.9, 0.687, 10.095], [5.577, 4.598, 12.463], [8.932, 0.849, 6.761], [3.014, 10.247, 16.697], [9.318, 9.075, 5.443], [3.603, 5.219, 7.022], [0.397, 2.699, 7.014], [4.455, 2.186, 7.409], [5.073, 0.924, 6.572], [5.104, 4.215, 10.954], [0.18, 6.285, 10.982], [5.297, 2.321, 8.808], [10.45, 8.149, 7.551], [1.056, 3.74, 8.122], [5.929, 8.538, 11.879], [9.045, 8.014, 8.38], [8.076, 9.159, 7.802], [2.07, 5.607, 22.599], [5.326, 9.582, 15.413], [9.066, 5.606, 22.595], [9.076, 8.232, 17.113], [3.979, 2.359, 17.989], [3.96, 6.016, 18.515], [9.099, 6.983, 18.675], [5.519, 3.374, 17.018], [9.059, 2.797, 22.655], [2.065, 0.356, 22.605], [0.317, 1.648, 22.233], [0.321, 0.394, 20.649], [7.378, 0.417, 18.422], [9.072, 9.486, 21.135], [9.071, 0.358, 22.607], [0.316, 3.121, 20.847], [3.818, 6.896, 22.231], [7.123, 4.579, 16.613], [9.536, 4.923, 14.067], [5.567, 8.046, 22.658], [7.417, 5.648, 18.481], [5.563, 0.356, 22.591], [0.448, 6.036, 15.25], [7.326, 0.389, 20.649], [2.069, 4.234, 21.128], [9.118, 4.543, 19.02], [2.02, 4.414, 19.039], [6.362, 1.596, 17.194], [3.167, 3.006, 14.089], [5.429, 10.021, 18.875], [9.063, 4.232, 21.129], [7.304, 5.643, 20.649], [0.324, 5.811, 18.586], [3.65, 0.489, 18.538], [1.681, 1.731, 18.42], [5.561, 4.236, 21.132], [2.07, 2.798, 22.656], [0.458, 7.317, 17.02], [2.068, 8.049, 22.657], [9.174, 9.589, 18.916], [2.064, 9.697, 19.022], [5.899, 1.038, 13.021], [7.322, 8.367, 20.846], [2.033, 1.928, 15.603], [5.563, 5.604, 22.61], [8.968, 1.645, 18.392], [3.806, 0.387, 20.644], [0.691, 4.714, 16.803], [5.568, 9.478, 21.128], [5.56, 2.796, 22.656], [2.14, 6.907, 18.832], [3.819, 8.363, 20.838], [5.736, 6.968, 18.603], [3.813, 1.647, 22.225], [2.219, 3.341, 17.398], [3.815, 3.111, 20.83], [5.644, 4.406, 18.899], [7.317, 6.896, 22.233], [0.321, 8.367, 20.836], [0.322, 5.644, 20.644], [7.31, 3.116, 20.836], [0.063, 0.61, 18.59], [0.321, 6.9, 22.227], [2.069, 9.484, 21.13], [3.822, 5.64, 20.647], [5.766, 8.174, 16.664], [6.65, 3.519, 13.003], [9.264, 7.202, 15.22], [7.313, 1.65, 22.227], [9.073, 8.046, 22.659], [3.763, 4.683, 16.887], [0.455, 10.277, 16.697], [6.039, 0.834, 15.014], [3.865, 7.54, 17.045], [7.474, 9.504, 17.008], [2.127, 8.362, 17.436], [3.906, 6.646, 14.243], [4.752, 2.59, 15.241], [7.606, 5.923, 15.072], [6.409, 6.002, 12.657], [7.979, 1.268, 15.04], [7.509, 6.993, 16.843]]}, "structure_after_r2SCAN": {"cell_angstrom": [10.5, 10.5, 28.0], "elements": "Si Si O O O Si O Si Si O O Si O O Si O O O O O O Si O O Si Si Si Si O O O Si O O O O Si O Si O O O O O Si O O O Si O O Si O Si O O Si O O O Si O Si O O O O O Si O Si O O O O Hf O Hf O Hf O O Hf O Hf Hf O O Hf O O O Hf O Hf O Hf O O O Hf O Hf O Hf Hf O Hf O O O O O O O O O O O O Hf O O O O Hf Hf O O Hf O O O Hf Hf Hf O Hf O O Hf O O O Sc O O Sc Sc O Sc O O O", "tags": "0110110001000111101101101011110110011101111111001001001110100000110001002121111122221222211212122111112211122121112121212212121212222122211122111111111111", "positions_angstrom": [[5.265, 9.789, 6.397], [7.568, 5.72, 9.387], [2.045, 6.852, 14.975], [4.364, 3.748, 6.802], [8.493, 5.019, 10.526], [10.515, 3.639, 13.304], [2.082, 4.79, 7.453], [4.171, 7.804, 8.41], [0.012, 1.104, 7.124], [3.673, 9.744, 12.046], [4.382, 6.175, 8.13], [0.307, 8.926, 6.132], [2.952, 1.602, 7.607], [9.73, 10.14, 13.659], [9.882, 7.573, 11.337], [8.494, 1.56, 12.367], [5.767, 6.604, 15.051], [5.263, 8.869, 7.775], [10.501, 3.691, 11.668], [0.437, 8.307, 12.309], [6.665, 4.502, 8.923], [4.323, 8.346, 11.583], [1.785, 2.932, 9.34], [0.81, 10.486, 6.236], [0.642, 9.726, 13.041], [8.231, 9.89, 6.369], [1.784, 0.052, 15.68], [6.913, 7.198, 11.74], [1.483, 4.136, 13.926], [3.172, 1.825, 12.491], [0.596, 0.721, 8.622], [6.943, 1.955, 12.23], [10.326, 2.172, 13.949], [3.448, 6.298, 5.761], [4.139, 8.991, 5.471], [8.461, 7.438, 12.144], [2.779, 0.496, 11.646], [6.895, 2.331, 10.654], [2.056, 1.378, 8.94], [1.2, 0.247, 11.92], [9.451, 8.27, 9.935], [1.736, 9.789, 14.252], [6.702, 6.82, 10.184], [3.738, 7.17, 12.485], [10.088, 4.767, 10.521], [4.28, 4.573, 13.473], [1.498, 8.148, 5.341], [10.365, 4.466, 8.929], [9.081, 1.117, 13.806], [6.758, 9.815, 5.711], [2.825, 8.132, 7.552], [5.98, 3.344, 9.823], [8.307, 6.558, 8.222], [2.994, 7.885, 5.944], [4.051, 8.091, 9.988], [2.937, 0.665, 10.053], [5.576, 4.516, 12.468], [8.932, 0.849, 6.761], [3.017, 9.941, 16.555], [9.318, 9.075, 5.443], [3.603, 5.219, 7.022], [0.397, 2.699, 7.014], [4.455, 2.186, 7.409], [5.073, 0.924, 6.572], [5.101, 4.164, 10.955], [0.182, 6.199, 10.995], [5.297, 2.321, 8.808], [10.45, 8.149, 7.551], [1.056, 3.74, 8.122], [5.929, 8.445, 11.935], [9.045, 8.014, 8.38], [8.076, 9.159, 7.802], [2.052, 5.198, 22.463], [5.322, 9.302, 15.305], [9.047, 5.198, 22.46], [9.039, 7.897, 17.066], [3.957, 2.001, 17.836], [3.945, 5.661, 18.385], [9.054, 6.614, 18.618], [5.508, 3.04, 16.898], [9.04, 2.388, 22.519], [2.046, -0.053, 22.469], [0.298, 1.239, 22.097], [0.302, -0.014, 20.514], [7.391, 0.102, 18.303], [9.054, 9.077, 21.0], [9.052, -0.051, 22.471], [0.298, 2.712, 20.711], [3.799, 6.488, 22.096], [7.072, 4.292, 16.488], [9.514, 4.723, 13.984], [5.549, 7.638, 22.523], [7.39, 5.3, 18.368], [5.545, -0.053, 22.456], [0.432, 5.805, 15.189], [7.307, -0.02, 20.513], [2.05, 3.825, 20.992], [9.094, 4.167, 18.88], [2.007, 4.065, 18.926], [6.366, 1.282, 17.102], [3.204, 2.887, 14.064], [5.407, 9.607, 18.665], [9.045, 3.823, 20.994], [7.285, 5.234, 20.513], [0.288, 5.457, 18.475], [3.626, 0.134, 18.404], [1.678, 1.388, 18.338], [5.542, 3.828, 20.996], [2.052, 2.39, 22.52], [0.39, 6.995, 16.98], [2.049, 7.64, 22.521], [9.167, 9.225, 18.802], [2.04, 9.321, 18.861], [5.984, 0.875, 12.882], [7.304, 7.958, 20.711], [2.058, 1.686, 15.504], [5.544, 5.196, 22.474], [8.992, 1.28, 18.307], [3.787, -0.022, 20.508], [0.687, 4.413, 16.686], [5.55, 9.069, 20.992], [5.542, 2.388, 22.52], [2.145, 6.554, 18.656], [3.8, 7.954, 20.703], [5.701, 6.61, 18.54], [3.794, 1.238, 22.089], [2.191, 3.0, 17.297], [3.796, 2.702, 20.695], [5.611, 4.031, 18.774], [7.298, 6.487, 22.097], [0.302, 7.958, 20.701], [0.304, 5.235, 20.508], [7.292, 2.708, 20.701], [0.089, 0.228, 18.465], [0.302, 6.492, 22.091], [2.051, 9.076, 20.994], [3.804, 5.231, 20.512], [5.769, 7.952, 16.63], [6.626, 3.408, 13.0], [9.23, 6.945, 15.157], [7.295, 1.241, 22.092], [9.054, 7.638, 22.523], [3.722, 4.326, 16.726], [0.468, 10.023, 16.536], [6.064, 0.551, 14.862], [3.893, 7.188, 16.882], [7.511, 9.243, 16.855], [2.126, 7.984, 17.204], [3.887, 6.566, 14.304], [4.79, 2.292, 15.101], [7.57, 5.679, 14.984], [6.457, 5.89, 12.636], [7.984, 1.11, 14.936], [7.462, 6.71, 16.796]]}, "run_times": ["melt and quench of 2 cells with the learned potential PET-MAD, 64 runs (154 atoms): 1,883 to 4,346 s each on 4 vCPUs (AMD EPYC, Intel Xeon).", "r²SCAN relaxation, 128 runs (154 atoms): 101 to 874 s each on 16 vCPUs (AMD EPYC, Intel Xeon).", "HSE06 single point, 4 runs (154 atoms): 328 to 434 s each on 16 vCPUs (AMD EPYC)."]}